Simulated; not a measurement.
{"formula": "TiO2", "space_group": "C2/m", "property": "point defect", "of": {"defect": "Si on Ti's site", "site": ["Ti", "4i", 0.1944, 0, 0.7827]}, "method": {"name": "r²SCAN supercell at one k-point, searched from several starting structures in PBEsol, relaxed in VASP, given its energies by single points in our DFT code, corrected for its size, and set against HSE06's band edges", "program": "VASP 6.6.1 for the supercells' structures, with our DFT code for their energies, our DFT code for the band edges and the permittivity, and pydefect 0.10.1 for the correction", "known_error": "This sort of defect wasn't checked systematically, but donors' levels deeper than 0.1 eV were 0.4 eV from measured ones on average, and anion vacancies' 0.6 eV; formation energies were 0.5 eV off for Schottky and Frenkel pairs, nearly all in halides, and a like calculation of neutral oxygen vacancies was 0.8 eV off. All those tests but the oxygen vacancies' had VASP's energies for the supercells, and not our DFT code's. The cells weren't relaxed again in our DFT code, which would usually change the energies only slightly."}, "notes": ["The remaining notes are on the crystal's structure and ground state.", "In a wide-gap oxide of Ti, V, Nb, Ta, Mo or W, the gap in r²SCAN is typically 0 to 15% below the measured edge of absorption, by our tests."], "caution": "Some of these results are doubtful; see the notes after them.", "structure": {"cell": {"a": 12.187, "b": 3.733, "c": 6.561, "beta": 107.01}, "sites": [["Ti", "4i", 0.1007, 0, 0.2097], ["Ti", "4i", 0.1944, 0, 0.7827], ["O", "4i", 0.0583, 0, 0.8705], ["O", "4i", 0.133, 0, 0.5036], ["O", "4i", 0.264, 0, 0.1531], ["O", "4i", 0.3615, 0, 0.7942]], "relaxed_in": "r²SCAN", "starting_structure": "a calculated one from the Materials Project"}, "values": {"host_band_gap_eV": 4.38, "stable_charges": null, "transition_levels": [{"charges": "+3/+2", "above_valence_band_eV": null, "below_conduction_band_eV": null}, {"charges": "+2/0", "above_valence_band_eV": null, "below_conduction_band_eV": null}], "formation_energy_with_fermi_level_at_valence_band_top_eV": {"+3": null, "+2": null, "+1": 0.19, "0": 1.14}, "formation_energy_with_fermi_level_in_mid_gap_eV": 1.14, "growth_for_these_energies": {"favours_the_defect": "most", "chemical_potentials_from_elements_at_0_K_eV": {"Si": null, "Ti": null}, "in_equilibrium_with": null}, "unpaired_electrons": {"+3": null, "+2": 0, "0": 0}}, "ground_state": {"method": "r²SCAN", "program": "our DFT code", "energy_above_hull_meV_per_atom": 0, "magnetic_order": "none"}, "notes_on_the_results": {"notes": ["Charges from +4 to −2 were calculated, in a supercell of 96 atoms whose images lie 9.9 Å apart. There, at one mean-value k-point, away from Γ, VASP relaxed 23 defect structures with PBEsol, and then, with r²SCAN, the best at each charge that the defect held. A relaxation stops, often at its first step in the second functional, once it is predicted to gain under 4 meV more in the first or 8 meV in the second, and that gain is counted. One that runs out of steps may have up to 50 meV left. The size correction (after Kumagai and Oba) uses a static permittivity of 26 to 32 by axis. Of two sites it is on the one that is lowest at a charge of 0, by 0.06 eV in PBEsol. Its other charges were started only there, and on another site its levels may differ.", "Aligned by the mean electrostatic potential, HSE06's valence-band top lies 0.63 eV below r²SCAN's, and its conduction-band bottom 0.57 eV above r²SCAN's, whose gap is 3.18 eV with the supercell's settings. Unless it is said below, a deep level stays put while those edges move, so its depth changes by that edge's shift.", "The formation energies and levels are from single points in our DFT code with r²SCAN, at the same k-point, on the structures that VASP relaxed: the perfect cell's and the defect's at charges of +4, +3, +2, +1 and 0. The elements' energies are our DFT code's too, as the chemical potentials are. The structures, the spins, the orbitals that decide which states count and the relaxation that follows a capture are VASP's. So are r²SCAN's own gap and band edges above.", "It isn't clear whether one of its orbitals shifts with a band edge from r²SCAN to HSE06, which leaves its level (+4/+3) unsettled.", "At a charge of 0, it has 6 O at 1.72 to 2.01 Å, where Ti had 5 O at 1.76 to 2.02 Å. At a charge of +3, with one unpaired electron and 82% of the atoms' spin on two O, it has 5 O at 1.63 to 1.78 Å, where Ti had 5 O at 1.76 to 2.02 Å (of which 1 O is now 2.37 Å away), and lies 0.7 Å off the site, and one O atom has moved 1.4 Å off its site. At a charge of +4, it has 5 O at 1.64 to 1.76 Å, where Ti had 5 O at 1.76 to 2.02 Å (of which 1 O is now 2.42 Å away), and lies 0.7 Å off the site, and one O atom has moved 1.5 Å off its site.", "At a charge of +2 it or the atoms near it can rearrange, but the best such structure that was found misses being stable by 0.34 eV where it comes nearest: it has 6 O at 1.70 to 1.85 Å, where Ti had 5 O at 1.76 to 2.02 Å, and lies 0.4 Å off the site, and one O atom has moved 0.8 Å off its site.", "The energy at a charge of +4 turns on whether one of its orbitals shifts with a band edge from r²SCAN to HSE06, so neither that nor its levels are settled. The closed shell at a charge of +2 came out unstable beside a stable open one, from whose structure it wasn't started. So a lower form or spin of it may have been missed, and its energy and levels aren't settled. Whether a charge more positive than +3 is stable isn't known, since that turns on an energy that this method can't give.", "O₂ is taken as no richer than at 1000 K and 1 bar, and all else is at 0 K. With the Fermi level near enough to the valence-band top its energy is below zero, so it would form until it had pushed the Fermi level back.", "An electron that might trap itself beside it wasn't sought. This Si has no valence electron left to give once the defect's charge is 0, so at +4 the further holes are on the host's atoms, some of which may have formed a new bond. Only the nearest neighbours are listed, so longer bonds may be left out. In such a compound of Ti, HSE06's gap may be too wide as well as too narrow, and the levels' depths err with it. The edges' error also passes into the formation energies of charged states, and of those with a shallow or localised carrier.", "Another form of this crystal is 2 meV per atom lower, so this one may be unstable to a distortion that this supercell can't hold.", "With two or more holes, this defect may have a lower structure than the search found, since the atoms around it can then bond or move in more ways than were tried. So the values that this is likeliest to change aren't given, and the others are for the structures that were found.", "A further or more stable competing phase may rule out the chemical potentials that this study found for its formation energies, so those potentials aren't given. The formation energies themselves would hardly change."]}, "run_times": {"this_property": ["Our DFT code, r²SCAN single point, 7 runs: from 7 s (12 atoms, 72 k-points) to 92 s (96 atoms, 1 k-point, spin-polarised, charged cell) on 4 vCPUs, summing to 5.8 min.", "Our DFT code, HSE06 single point with band energies (12 atoms, 36 k-points, bands at 6 k-points): 52 s on 16 vCPUs (AMD EPYC).", "Our DFT code, r²SCAN single point with band energies (12 atoms, 135 k-points, bands at 4 k-points): 7 s on 4 vCPUs (AMD EPYC).", "Our DFT code, r²SCAN DFPT Γ-point phonons, permittivity and Born charges with their ground state (12 atoms, 72 k-points, further k-points of its own for the field's response): 17 s on 16 vCPUs (AMD EPYC).", "pydefect, finite-size charge corrections, 27 runs: 2 to 3 s each on 4 vCPUs, summing to 57 s.", "Its runs, timed or not, include those on the perfect crystal, and any on an element, but not those behind its hull of competing phases."]}}